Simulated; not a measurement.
{"step": "Zn(Me-amd)(C2H5)* → Zn(Me-amd)* + C2H5*", "abbreviations": {"Me-amd": "N,N'-dimethylacetamidinate, C4H9N2"}, "face": "Ir(111)", "about": "Part of a network of reactions for the thermal atomic layer deposition of Ir on itself. The slab was cut from the crystal at rev-vdW-DF2's lattice (a = 3.859 Å), and is 11.1 Å thick, with its lowest 67% of atoms held. In rev-vdW-DF2's tests of this slab with Cl, CO and an adatom, a finer k-mesh than the energies' moved an energy of adsorption by up to 0.02 eV (1.0%), a wider cell (where the site was the same) by 0.05 eV (2.3%), and more held layers by 0.06 eV (2.9%), where the percentages are of those energies' mean size.", "method": "Plane-wave PAW DFT in our DFT code. rev-vdW-DF2 made the structures and vibrations, from starts that learned potentials proposed, and r²SCAN+rVV10, optB88-vdW and RPBE are single points on those structures. optB88-vdW is close kin to rev-vdW-DF2, so their agreement shows little, and RPBE has no dispersion, so it binds large fragments too weakly. A star marks what is adsorbed. Each fragment is alone in its cell on a clean face, where a film that grows is crowded and rough. Energies are electronic, with no zero-point energy unless they say so. The slab is Ir96, with its lowest 64 atoms held, in a cell of 1.03 nm² by 30 Å, with a dipole correction. Its k-mesh is 2×2 shifted for structures and 3×3 shifted for energies, which are extrapolated from a Gaussian smearing of 0.2 eV. Each energy had a search for lower electronic states. rev-vdW-DF2's also tested for a magnet, and the other methods have spin only where it found one. Wavenumbers are with the slab held still, so by the reduced mass the stretch of a bond to one of its atoms is too low, by up to about half where that atom is much the lighter. Reactants and products are each at their lowest found, and apart, from runs that aren't among those timed here. Free molecules and solids were relaxed in rev-vdW-DF2 too, in cells and meshes of their own, and each method has one cutoff for them and the slab. Atoms count as bonded within 1.22 times the sum of their covalent radii plus 0.1 Å, and hollows of different stacking aren't told apart.", "search": "The learned potential PET-MAD began 18 scans and 40 guesses with the bonds half made, and refined the lowest, which it also tried at 24 other places. Another learned potential climbed from 32 copies of the lowest tops. DFT tried 1 of the lowest paths, and a lower one may exist. Moves between sites and conformers are taken to be faster than the step. One calculator jumped between all these structures, which is the likely cause of any warning on its trajectory's energy.", "known_errors": ["Against 15 barriers of small molecules on Ru, Rh, Ir and NiAl, derived from measurements (three are those of functionals that match molecular beams, one of them RPBE), the mean absolute error was 0.41 eV (46% of the mean size) in rev-vdW-DF2, 0.50 (55%) in r²SCAN+rVV10, 0.35 (39%) in optB88-vdW and 0.16 (18%) in RPBE. On average rev-vdW-DF2 put the 7 from the gas 0.56 eV (77%) too low, the 5 splittings on the surface 0.29 eV (31%) too low and the 3 recombinations 0.28 eV (22%) too high. In rev-vdW-DF2, 29 differences between them of over 0.2 eV (0.87 on average) were 58% off, and 86% had the right sign. So rev-vdW-DF2 missed our pass mark (0.2 eV and 25%, with differences under 50% off and 85% right in sign). RPBE met it. Trends between faces are barely tested. No measured case had a halogen, a precursor or a large ligand, or was on Mo or a silicide.", "In all 26 whole reactions that were checked against tabulated enthalpies (of metal halides, carbonyls and RuO₄), all four methods put the way from the gaseous precursor to the film too far uphill, by a mean 1.6 to 1.9 eV a molecule (47% to 57% of the mean size). Their spread doesn't show this error, and how it's shared among the steps is unknown.", "A random 162 steps were searched again on PET-MAD alone, about three times as hard and from another seed. In rev-vdW-DF2 its top was over 0.1 eV lower (about 14% of a typical barrier) in 24, and that much higher in 11. Only 10 of the lower ones were converged saddles that lead to the products, and those were at most 0.5 eV lower.", "As a test of the program alone, VASP made r²SCAN+rVV10 single points on the same structures for 1099 steps of smaller fragments without spin. Its barriers differed from our DFT code's by a mean 0.004 eV (0.6% of their mean size), and by at most 0.03."], "outcome": "The top is a saddle that was converged on DFT's forces, with a negative curvature along its mode. DFT relaxations from its two sides gave the structures before and after it. Those could stop at 0.05 eV/Å, so either may be a shelf and no true minimum.", "top_above_the_reactants_eV": {"rev-vdW-DF2": 0.28, "r²SCAN+rVV10": 0.21, "optB88-vdW": 0.27, "RPBE": 0.46, "range": "0.25 eV, 82% of their mean size (0.07 eV without RPBE)"}, "top_above_the_free_molecule_eV": {"rev-vdW-DF2": -2.78, "r²SCAN+rVV10": -3.41, "optB88-vdW": -2.76, "RPBE": -0.11, "range": "3.30 eV, 146% of their mean size (0.65 eV without RPBE)", "signs": "agree"}, "reaction_energy_eV": {"rev-vdW-DF2": -0.44, "r²SCAN+rVV10": -0.45, "optB88-vdW": -0.46, "RPBE": -0.46, "range": "0.02 eV, 4% of their mean size (0.02 eV without RPBE)", "signs": "agree"}, "rates": {"about": "By transition-state theory, at kT/h over the highest in free energy of the top and the two sides, with no tunnelling, diffusion or count of equivalent paths. Where two fragments meet, a constant is per site, and is to be multiplied by both coverages. The adsorbate's atoms vibrate harmonically on a rigid slab, with imaginary modes and those under 50 cm⁻¹ raised to that, which understates the entropy of what is loosely bound.", "°C": [200, 300, 400], "forward": {"rev-vdW-DF2_zero_point_change_to_the_top_eV": 0.02, "rev-vdW-DF2_prefactor_over_the_top_at_300_°C_per_s": "2.1e+12", "log10_rate_constant_per_s": {"rev-vdW-DF2": [9.1, 9.7, 10.1], "r²SCAN+rVV10": [9.9, 10.4, 10.6], "optB88-vdW": [9.2, 9.8, 10.2], "RPBE": [7.2, 8.1, 8.8], "range": [2.7, 2.3, 1.8], "range_without_RPBE": [0.8, 0.7, 0.5]}}, "backward": {"rev-vdW-DF2_zero_point_change_to_the_top_eV": -0.01, "rev-vdW-DF2_prefactor_over_the_top_at_300_°C_per_s": "4.9e+11", "log10_rate_constant_per_s": {"rev-vdW-DF2": [4.1, 5.4, 6.3], "r²SCAN+rVV10": [4.8, 6.0, 6.9], "optB88-vdW": [4.1, 5.4, 6.3], "RPBE": [2.0, 3.7, 4.9], "range": [2.8, 2.3, 2.0], "range_without_RPBE": [0.7, 0.6, 0.6]}}, "from_the_gas": {"about": "Of an ideal gas that is trapped at every collision, and then either leaves or takes this step, on 15 sites a nm².", "collisions_per_site_and_s_at_10_Pa": [6000.0, 5500.0, 5100.0], "log10_chance_per_collision": {"rev-vdW-DF2": [0.0, 0.0, 0.0], "r²SCAN+rVV10": [0.0, 0.0, 0.0], "optB88-vdW": [0.0, 0.0, 0.0], "RPBE": [-9.0, -9.1, -9.1], "range": [9.0, 9.1, 9.1], "range_without_RPBE": [0.0, 0.0, 0.0]}}}, "in_rev-vdW-DF2": {"apart": {"Zn(Me-amd)(C2H5)*": "Zn to 3 Ir; N to 2 Ir; C to 1 Ir; N to 1 Ir", "Zn(Me-amd)*": "Zn to 3 Ir; N to 1 Ir (×2)", "C2H5*": "C to 1 Ir"}, "along_the_path": {"before": {"eV_against_the_top_on_the_structures_mesh": -0.1, "parting_Zn1–C2_Å": 2.41, "bonded": "Zn to 3 Ir; C to 1 Ir; N to 1 Ir (×2)"}, "top": {"eV_against_the_top_on_the_structures_mesh": 0.0, "parting_Zn1–C2_Å": 2.78, "bonded": "Zn to 3 Ir; C to 1 Ir; N to 1 Ir (×2)"}, "after": {"eV_against_the_top_on_the_structures_mesh": -0.11, "parting_Zn1–C2_Å": 3.4, "bonded": "Zn to 3 Ir; C to 1 Ir; N to 1 Ir (×2)"}}, "at_the_top": {"bonds_to_the_slab_Å": {"Zn1–Ir(s)": [2.38, 2.66, 2.99], "C2–Ir(s)": [2.16], "N13–Ir(s)": [2.21], "N19–Ir(s)": [2.09]}, "own_bonds_Å": {"C2–C5": 1.52, "Zn1–N13": 2.07, "C9–N13": 1.49, "N13–C14": 1.39, "C14–C15": 1.51, "C14–N19": 1.31, "N19–C20": 1.47}, "bader_charge_e": 0.07, "bader_charges_e": {"Zn1": 0.58, "C2": -0.12, "C5": 0.01, "C9": 0.27, "N13": -1.04, "C14": 0.98, "C15": 0.02, "N19": -1.05, "C20": 0.3}, "work_function_eV": {"clean": 5.75, "with_it": 3.67}, "d_band_centre_of_the_bonded_atoms_when_clean_eV": -2.13, "largest_move_of_a_slab_atom_Å": 0.22, "wavenumbers_cm-1": "31i 65 72 91 105 133 146 157 170 173 177 191 217 240 246 269 286 300 371 400 433 465 530 569 622 639 798 888 944 946 992 1000 1005 1065 1077 1089 1094 1124 1158 1185 1269 1343 1347 1368 1379 1391 1400 1402 1410 1414 1419 1432 1436 1461 1526 2757 2865 2900 2907 2914 2918 2947 2948 2957 2978 2994 2997 3028 3058", "structure_Å": "Zn1 0.00 0.00 2.10; C2 0.14 2.77 2.31; H3 0.46 1.89 2.93; H4 0.93 3.51 2.47; C5 -1.17 3.28 2.91; H6 -1.44 4.26 2.49; H7 -1.06 3.41 4.01; H8 -2.01 2.60 2.72; C9 2.42 -1.40 2.92; H10 2.26 -1.41 4.00; H11 3.48 -1.64 2.70; H12 1.80 -2.19 2.47; N13 2.06 -0.10 2.30; C14 2.68 1.00 2.89; C15 2.79 1.00 4.40; H16 3.79 0.67 4.73; H17 2.05 0.33 4.84; H18 2.62 2.00 4.80; N19 3.11 2.02 2.20; C20 3.71 3.13 2.96; H21 2.94 3.71 3.49; H22 4.46 2.77 3.67; H23 4.22 3.81 2.25; Ir(s) 1.76 -0.15 0.11; Ir(s) 0.23 2.31 0.20; Ir(s) -1.16 -0.14 0.01; Ir(s) 3.04 2.23 0.12"}}, "notes": ["No barrier was sought between the gas and its adsorbed state."], "run_times": ["a search for a fragment's poses with the learned potential PET-MAD (119 atoms): 1,073 s on 16 vCPUs (AMD EPYC).", "a search for a step's saddles with the learned potential PET-MAD (119 atoms): 2,814 s on 16 vCPUs (AMD EPYC).", "rev-vdW-DF2 search for a saddle and its ends in our DFT code, with the learned potential PET-MAD choosing the steps (119 atoms): 670 s on 16 vCPUs (AMD EPYC).", "rev-vdW-DF2 relaxation of a slab in our DFT code (96 atoms): 58 s on 16 vCPUs (AMD EPYC).", "rev-vdW-DF2 single point on a slab in our DFT code, with a search for lower electronic states, 3 runs (96 to 119 atoms): 37 to 639 s each on 16 vCPUs (AMD EPYC).", "r²SCAN+rVV10 single point on a slab in our DFT code, with a search for lower electronic states, 2 runs (96 to 119 atoms): 276 to 281 s each on 16 vCPUs (AMD EPYC).", "optB88-vdW single point on a slab in our DFT code, with a search for lower electronic states, 2 runs (96 to 119 atoms): 70 to 112 s each on 16 vCPUs (AMD EPYC).", "RPBE single point on a slab in our DFT code, with a search for lower electronic states, 2 runs (96 to 119 atoms): 52 to 75 s each on 16 vCPUs (AMD EPYC).", "searches for saddles and their ends with a learned potential, and not DFT (119 atoms): 27 s on one shared H100.", "rev-vdW-DF2 force constants of an adsorbate by finite differences in our DFT code, 4 runs (119 atoms): 952 to 1,663 s each on 16 vCPUs (AMD EPYC, Intel Xeon)."]}